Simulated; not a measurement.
{"formula": "Sr2RhPtZn", "space_group": "Imm2", "property": "Bader charges", "method": {"name": "r²SCAN, with Bader's analysis of the density", "program": "our DFT code", "known_error": "In our tests on over 100 crystals, our DFT code's and VASP's mean charges of an element differed by 0.01 e in the median, and by about 0.3 e at most, in perchlorates, where our DFT code's match a calculation with all the electrons."}, "notes": ["A Bader charge is not an oxidation state: in a salt it's usually smaller, and in an alloy it also counts how the atoms share the space.", "Our own script averages the atoms' charges, and gives any maximum of the density on a bond between two like atoms of a non-metal or metalloid to those atoms.", "Electrons between the atoms, as in an electride, count as an atom's unless the density has a maximum there.", "The values leave out spin–orbit coupling."], "structure": {"cell": {"a": 4.273, "b": 9.265, "c": 5.792}, "sites": [["Sr", "4d", 0, 0.3028, 0], ["Rh", "2a", 0, 0, 0.2528], ["Pt", "2a", 0, 0, 0.7435], ["Zn", "2b", 0, 0.5, 0.5085]], "relaxed_in": "r²SCAN", "starting_structure": "a calculated one from the Open Quantum Materials Database"}, "values": {"mean_charges_e": {"Sr": 1.29, "Rh": -1.13, "Pt": -1.44, "Zn": -0.02}, "mean_basin_volumes_Å3": {"Sr": 19.3, "Rh": 26.9, "Pt": 29.7, "Zn": 19.5}}, "ground_state": {"method": "r²SCAN", "program": "our DFT code", "energy_above_hull_meV_per_atom": 0, "magnetic_order": "none"}, "run_times": {"this_property": ["Our DFT code, r²SCAN single point with Bader charges (5 atoms, 864 k-points): 31 s on 4 vCPUs (AMD EPYC)."]}}